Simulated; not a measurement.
{"material": "amorphous SiO₂/largely crystalline HfO₂ with an oxide layer of 50% Sc and 50% Y", "family": "dipole layers between amorphous silica and largely crystalline hafnia", "design": {"dopant": "Y", "codopant": "Sc", "share": 50}, "added_cations_1e14_per_cm2": {"Sc": 3.63, "Y": 3.63}, "method": "Learned potentials made this structure. NEP89 quenched the two films, and PET-MAD relaxed them, and then, with every mass set to 25 u, melted the middle of the stack at 5000 K, held it at 3200 K for 4.5 ps, cooled it to 1400 K in 9 ps and then to 100 K, and relaxed it. r²SCAN at 500 eV (PAW, Γ point, dipole correction) then relaxed it for up to 12 steps, towards 0.12 eV/Å. Atoms tagged 0 stayed where the potentials put them, and those tagged 2 moved as one body. The undoped stacks' and crystalline oxides' values were calculated beforehand in the DFT code, with the same PAW files. A threshold shift is the vacuum step of a blank, which is the same stack with a layer of HfO₂, less this stack's.", "check_against_measurements": "This method missed its check: for six elements, differences between mean shifts were 0.32 V off, where 0.25 was allowed and predicting no change gives 0.44. That supports a large change's direction, and not its size. The other quantities are unchecked. Measured with Sc alone, in other stacks: −0.05 V for a whole film of its oxide, with fixed charge taken out (Adachi et al., ECS Transactions 11(4), 157, 2007). Measured with Y alone, in other stacks: −0.14 V for 0.1 nm of its oxide, and −0.22 V for 0.7 nm (Zheng et al., IEEE Transactions on Electron Devices, 2022).", "limits": "There is no silicon channel, gate metal or fixed charge, and the layer was put at the interface by hand. The potentials have no explicit long-range electrostatics. PET-MAD's energies favour large dipoles more than r²SCAN's do, so it probably exaggerates differences between layers. The slab's free faces can set its gap. The melt's height is fixed by an assumed volume for each oxide, which the added thickness mostly repeats.", "note": "This is one small glass. Its step scatters from glass to glass by 0.6 to 1.2 V, depending on the layer, so only the mean of many is a prediction. A state's shares are as the DFT code divides it among the atoms, and another division would give other shares.", "zero_of_the_shifts": "The blank only adds HfO₂ to HfO₂, which should shift nothing, yet its vacuum step lies 0.26 ± 0.05 V from that of the stack with no layer, for an unknown cause. So the zero of these shifts is unsure by about that much, and those from the blank were mostly more negative than the measured ones.", "threshold_shift_of_all_cells_V": {"mean": -0.287, "standard_error": 0.081, "cells": 128, "mean_from_the_stack_with_no_layer": -0.023}, "r2SCAN": {"vacuum_step_hafnia_less_silica_eV": -1.316, "slab_gap_eV": 4.529, "highest_filled_state_shares": {"Si": 0.0, "O": 0.95, "Hf": 0.05, "Sc": 0.0, "Y": 0.0}, "lowest_empty_state_shares": {"Si": 0.0, "O": 0.39, "Hf": 0.34, "Sc": 0.26, "Y": 0.01}, "threshold_shift_V": 0.695, "largest_force_left_eV_per_angstrom": 0.107, "dopants": {"Sc": {"effective_coordination_number": 4.27, "oxygen_bond_angstrom": 2.023, "share_of_its_oxygens_on_Si": 0.84, "share_of_its_oxygens_on_Hf": 0.26}, "Y": {"effective_coordination_number": 5.33, "oxygen_bond_angstrom": 2.276, "share_of_its_oxygens_on_Si": 0.83, "share_of_its_oxygens_on_Hf": 0.28}}, "Si_O_Si_bridges": 37, "oxygens_on_one_Si": 22, "O_O_bonds": 0}, "structure_from_the_learned_potentials": {"cell_angstrom": [10.5, 10.5, 29.0], "elements": "Si O O Si Si O O O O Si O O O Si O Si O Si O O O O Si O Si Si Si Si O O Si O O O Si Si Si Si O O O O Si O O O Si O O O O O O O O Si O O O O O O O O O Si O Si O Si O Si O O O Hf O O Hf O Hf Hf Hf O O Hf Hf O Hf O O O Hf O Hf O O O O O Hf Hf O O Hf O Hf O O O O O O Hf Hf O O Hf O O O O O Hf O Hf O O O Hf O Hf O O O Hf Hf O O Hf O O O O Sc O O O O O Y Sc Y O O Y O Sc O O O O Y Sc", "tags": "01111010111010101101110001110011001101001000010100111111110111100010000121221121212121122221121111212221221111211112212212112222221221121211212111111111111111111111", "positions_angstrom": [[6.169, 8.598, 8.41], [0.325, 0.058, 12.124], [2.667, 5.925, 15.906], [9.536, 1.021, 11.722], [9.078, 4.875, 14.132], [3.147, 6.063, 6.65], [2.03, 8.046, 10.991], [7.966, 6.501, 5.907], [5.642, 7.91, 9.855], [8.292, 6.962, 12.121], [10.186, 2.527, 12.131], [3.481, 0.656, 8.07], [6.303, 3.378, 12.346], [1.668, 5.991, 7.341], [6.67, 7.013, 12.419], [1.436, 3.488, 6.041], [5.422, 9.781, 16.608], [1.875, 0.385, 12.412], [7.749, 8.847, 8.601], [2.138, 6.987, 13.438], [4.986, 1.323, 10.082], [10.384, 8.385, 9.677], [9.06, 3.06, 6.387], [9.16, 4.525, 7.031], [2.323, 1.757, 8.258], [2.054, 7.202, 15.065], [4.97, 4.24, 12.213], [1.004, 7.222, 10.065], [2.502, 4.258, 5.028], [5.231, 5.897, 5.25], [8.89, 7.904, 9.272], [0.62, 7.723, 15.5], [0.892, 1.212, 8.779], [1.892, 6.64, 8.82], [5.447, 7.068, 11.261], [0.88, 1.269, 16.465], [6.396, 6.218, 6.394], [6.448, 9.219, 15.446], [6.425, 4.864, 7.332], [9.197, 1.808, 7.42], [0.098, 4.435, 14.145], [5.918, 7.503, 7.25], [6.14, 3.351, 6.754], [2.119, 2.193, 6.705], [5.834, 2.175, 7.824], [2.919, 2.816, 9.332], [3.899, 4.96, 5.678], [4.335, 7.817, 12.143], [10.445, 3.09, 5.447], [4.702, 3.563, 6.005], [3.756, 8.576, 18.258], [2.646, 0.918, 11.111], [0.392, 5.944, 10.806], [2.021, 0.085, 16.497], [5.068, 5.49, 11.111], [3.636, 2.094, 10.611], [3.786, 3.23, 11.724], [9.788, 3.245, 9.476], [7.493, 2.953, 5.872], [4.582, 4.814, 13.704], [8.262, 7.109, 10.53], [9.205, 0.832, 10.114], [2.139, 1.403, 13.64], [9.209, 6.753, 8.238], [0.376, 6.528, 6.42], [5.028, 0.92, 8.489], [9.135, 8.021, 12.921], [9.854, 1.72, 8.903], [5.696, 10.062, 7.989], [9.309, 6.097, 6.79], [1.32, 4.409, 7.401], [2.775, 8.035, 12.398], [7.331, 10.155, 22.154], [7.364, 8.762, 18.424], [2.077, 2.42, 23.92], [5.581, 3.791, 22.444], [5.606, 6.245, 20.025], [5.604, 1.054, 20.103], [3.833, 6.375, 23.547], [2.112, 8.77, 20.272], [2.081, 3.79, 22.447], [5.646, 10.081, 18.633], [9.08, 9.041, 22.447], [1.997, 1.014, 19.91], [5.584, 5.229, 23.97], [7.328, 2.148, 19.808], [0.333, 7.456, 19.819], [7.329, 7.629, 21.963], [0.333, 6.376, 23.547], [0.328, 7.628, 21.962], [9.081, 7.671, 23.92], [5.525, 8.776, 20.275], [2.155, 10.005, 18.526], [5.582, 10.48, 23.97], [2.012, 4.854, 18.668], [5.936, 10.137, 14.204], [9.098, 6.268, 20.158], [9.078, 3.542, 20.314], [2.078, 7.67, 23.922], [10.215, 1.169, 15.354], [2.08, 9.04, 22.448], [7.332, 6.376, 23.546], [3.826, 7.628, 21.964], [3.895, 0.664, 18.36], [0.331, 1.127, 23.545], [0.331, 10.154, 22.156], [0.317, 2.19, 19.818], [3.218, 8.319, 15.408], [7.338, 0.75, 18.278], [0.215, 0.986, 17.973], [0.327, 2.378, 21.96], [7.952, 3.78, 14.545], [9.087, 8.802, 20.292], [9.09, 4.854, 18.728], [7.334, 7.368, 19.853], [9.081, 10.479, 23.97], [3.824, 2.378, 21.961], [5.68, 4.805, 18.525], [0.332, 4.905, 22.157], [2.082, 10.478, 23.971], [2.096, 3.546, 20.265], [5.578, 2.421, 23.916], [2.048, 6.242, 20.128], [3.824, 7.363, 19.907], [2.084, 5.228, 23.972], [3.831, 1.127, 23.545], [9.078, 2.421, 23.916], [3.831, 4.904, 22.157], [5.578, 7.67, 23.918], [9.081, 3.792, 22.444], [7.39, 3.542, 18.344], [7.332, 1.127, 23.543], [3.83, 10.154, 22.157], [8.613, 6.192, 14.981], [0.301, 8.926, 18.379], [5.58, 9.042, 22.446], [3.839, 2.156, 19.766], [7.326, 2.38, 21.96], [5.525, 3.539, 20.203], [9.005, 10.024, 18.624], [9.082, 5.23, 23.97], [9.139, 0.993, 20.019], [7.332, 4.907, 22.154], [5.333, 5.102, 16.466], [9.972, 4.266, 11.058], [3.723, 3.494, 18.156], [8.72, 5.378, 12.516], [7.406, 6.009, 18.265], [2.66, 9.564, 13.005], [4.79, 2.066, 14.971], [3.8, 0.096, 15.002], [4.282, 7.206, 16.649], [6.403, 5.635, 14.676], [8.037, 9.303, 15.749], [0.306, 6.054, 18.288], [3.662, 3.75, 15.645], [1.669, 2.654, 16.028], [0.493, 2.493, 14.125], [3.804, 6.007, 18.337], [5.97, 7.624, 15.418], [8.272, 0.818, 12.643], [0.297, 3.606, 18.386], [6.797, 1.86, 13.803], [9.35, 8.098, 14.865]]}, "structure_after_r2SCAN": {"cell_angstrom": [10.5, 10.5, 29.0], "elements": "Si O O Si Si O O O O Si O O O Si O Si O Si O O O O Si O Si Si Si Si O O Si O O O Si Si Si Si O O O O Si O O O Si O O O O O O O O Si O O O O O O O O O Si O Si O Si O Si O O O Hf O O Hf O Hf Hf Hf O O Hf Hf O Hf O O O Hf O Hf O O O O O Hf Hf O O Hf O Hf O O O O O O Hf Hf O O Hf O O O O O Hf O Hf O O O Hf O Hf O O O Hf Hf O O Hf O O O O Sc O O O O O Y Sc Y O O Y O Sc O O O O Y Sc", "tags": "01111010111010101101110001110011001101001000010100111111110111100010000121221121212121122221121111212221221111211112212212112222221221121211212111111111111111111111", "positions_angstrom": [[6.169, 8.598, 8.41], [0.286, 0.278, 12.209], [2.544, 6.442, 16.261], [9.504, 1.225, 11.766], [9.001, 5.2, 14.162], [3.147, 6.063, 6.65], [2.0, 7.99, 11.079], [7.966, 6.501, 5.907], [5.6, 8.004, 9.852], [8.268, 7.121, 12.067], [10.155, 2.757, 12.092], [3.481, 0.656, 8.07], [6.318, 3.575, 12.31], [1.668, 5.991, 7.341], [6.653, 7.23, 12.388], [1.436, 3.488, 6.041], [5.493, 10.184, 16.598], [1.856, 0.554, 12.421], [7.749, 8.847, 8.601], [2.228, 7.194, 13.654], [4.975, 1.365, 10.076], [10.389, 8.382, 9.684], [9.06, 3.06, 6.387], [9.16, 4.525, 7.031], [2.323, 1.757, 8.258], [2.001, 7.625, 15.233], [4.963, 4.405, 12.208], [1.011, 7.214, 10.078], [2.502, 4.258, 5.028], [5.231, 5.897, 5.25], [8.899, 7.912, 9.256], [0.536, 8.191, 15.445], [0.892, 1.212, 8.779], [1.892, 6.64, 8.82], [5.399, 7.222, 11.27], [0.92, 1.892, 16.455], [6.396, 6.218, 6.394], [6.397, 9.681, 15.297], [6.425, 4.864, 7.332], [9.197, 1.808, 7.42], [0.009, 4.753, 14.231], [5.918, 7.503, 7.25], [6.14, 3.351, 6.754], [2.119, 2.193, 6.705], [5.834, 2.175, 7.824], [2.935, 2.86, 9.282], [3.899, 4.96, 5.678], [4.316, 7.979, 12.179], [10.445, 3.09, 5.447], [4.702, 3.563, 6.005], [3.776, 9.323, 18.266], [2.619, 1.061, 11.106], [0.366, 5.934, 10.785], [2.034, 0.693, 16.554], [5.033, 5.65, 11.112], [3.652, 2.195, 10.59], [3.82, 3.355, 11.685], [9.782, 3.265, 9.421], [7.493, 2.953, 5.872], [4.594, 5.035, 13.686], [8.239, 7.069, 10.47], [9.2, 0.908, 10.168], [2.162, 1.612, 13.609], [9.209, 6.753, 8.238], [0.376, 6.528, 6.42], [5.028, 0.92, 8.489], [9.131, 8.252, 12.736], [9.854, 1.72, 8.903], [5.696, 10.062, 7.989], [9.309, 6.097, 6.79], [1.32, 4.409, 7.401], [2.754, 8.165, 12.473], [7.446, 11.045, 22.145], [7.554, 9.622, 18.397], [2.192, 3.31, 23.91], [5.696, 4.681, 22.435], [5.764, 7.11, 20.065], [5.73, 1.91, 20.043], [3.948, 7.265, 23.538], [2.229, 9.626, 20.313], [2.196, 4.68, 22.437], [5.813, 10.91, 18.57], [9.195, 9.932, 22.438], [2.114, 1.876, 19.888], [5.699, 6.12, 23.961], [7.45, 2.996, 19.798], [0.443, 8.304, 19.829], [7.444, 8.52, 21.954], [0.448, 7.266, 23.538], [0.443, 8.518, 21.953], [9.196, 8.561, 23.911], [5.652, 9.657, 20.224], [2.306, 10.795, 18.584], [5.698, 11.37, 23.96], [2.109, 5.746, 18.528], [5.77, 10.609, 14.124], [9.201, 7.138, 20.154], [9.221, 4.43, 20.299], [2.193, 8.56, 23.913], [10.26, 1.702, 15.35], [2.195, 9.93, 22.439], [7.448, 7.266, 23.537], [3.941, 8.518, 21.954], [4.029, 1.442, 18.324], [0.446, 2.017, 23.535], [0.446, 11.044, 22.147], [0.457, 3.1, 19.799], [3.122, 8.806, 15.496], [7.473, 1.597, 18.239], [0.272, 1.843, 17.974], [0.442, 3.268, 21.951], [7.823, 4.184, 14.606], [9.2, 9.676, 20.318], [9.211, 5.725, 18.713], [7.461, 8.245, 19.847], [9.196, 11.37, 23.961], [3.939, 3.268, 21.952], [5.839, 5.654, 18.543], [0.448, 5.796, 22.148], [2.197, 11.369, 23.962], [2.195, 4.427, 20.231], [5.693, 3.311, 23.906], [2.159, 7.111, 20.042], [3.953, 8.175, 19.926], [2.199, 6.118, 23.963], [3.946, 2.017, 23.536], [9.193, 3.311, 23.907], [3.946, 5.795, 22.148], [5.694, 8.561, 23.909], [9.196, 4.682, 22.435], [7.529, 4.382, 18.344], [7.447, 2.018, 23.534], [3.945, 11.044, 22.148], [8.561, 6.603, 14.891], [0.421, 9.784, 18.424], [5.695, 9.932, 22.437], [3.931, 2.989, 19.741], [7.442, 3.27, 21.951], [5.621, 4.399, 20.18], [9.164, 10.905, 18.681], [9.197, 6.12, 23.961], [9.255, 1.886, 20.046], [7.447, 5.797, 22.145], [5.372, 5.743, 16.486], [9.74, 4.396, 10.932], [3.731, 4.228, 18.114], [8.675, 5.574, 12.526], [7.506, 6.872, 18.251], [2.59, 9.714, 12.981], [4.821, 2.491, 15.132], [3.735, 0.601, 15.013], [4.383, 7.945, 16.699], [6.34, 6.084, 14.621], [7.986, 9.776, 15.44], [0.376, 6.939, 18.277], [3.753, 4.215, 15.78], [1.755, 3.183, 15.888], [0.576, 2.886, 14.02], [4.013, 6.778, 18.401], [5.896, 8.116, 15.25], [8.248, 1.1, 12.708], [0.413, 4.472, 18.322], [6.806, 2.212, 13.884], [9.303, 8.514, 14.678]]}, "run_times": ["melt and quench of 2 cells with the learned potential PET-MAD, 64 runs (164 atoms): 2,066 to 5,312 s each on 4 vCPUs (AMD EPYC, Intel Xeon).", "r²SCAN relaxation, 128 runs (164 atoms): 88 to 698 s each on 16 vCPUs (AMD EPYC, Intel Xeon).", "HSE06 single point, 4 runs (164 atoms): 453 to 908 s each on 16 vCPUs (AMD EPYC, Intel Xeon)."]}